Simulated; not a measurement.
{"formula": "K4LaNp3O12", "space_group": "C2/m", "property": "Mössbauer parameters", "of": {"nucleus": "237Np"}, "method": {"name": "r²SCAN", "program": "dft", "known_error": "In our tests its isomer shifts missed 6 measured ones by 6 mm/s on average, of a range of 92."}, "notes": ["The parameters are for atoms at rest. They are calculated with harder PAW data than usual. Velocities are for the γ ray of 59.54 keV. They are calculated without the U, on the structure and in the magnetic order that r²SCAN+U gave. The coupling is eQVzz, for the ground level's tabulated quadrupole moment Q of +3886 mb (Stone, IAEA, INDC(NDS)-0833, 2021). A site's number counts its element's sites in the structure's order.", "The isomer shift is against NpAl₂, from the density at the nucleus by a straight line that is fitted to the measured shifts of 6 sites. So few sites, of which only one is in a metal, make the known error itself unsure. The one of Np(VI) was missed by 16 mm/s when it was left out of the fit. We haven't compared this nucleus's calculated couplings with measured ones.", "Spin–orbit coupling is left out, which can move the gradients at and beside Np. In our tests it moved some heavy elements' by next to nothing, and Bi's in Bi₂Se₃ by over half.", "The gradients are those of the magnetic state, whose order, uneven filling of the orbitals or slight distortion can give a site a gradient or an asymmetry that the structure's symmetry forbids.", "The line was fitted to shifts from −57 to +35 mm/s, so one outside that range may be further off.", "The remaining notes are on the crystal's structure and ground state.", "The ground state's moments on neptunium are the spins alone, without the orbital moments that spin–orbit coupling brings. The real moments on neptunium, and their order, may be quite different, or they may vanish.", "With spin–orbit coupling a gap in r²SCAN+U is usually too narrow, so it needn't be nearer the real one than the gap without.", "r²SCAN+U can choose the wrong magnetic order, or give one to a crystal that really has none.", "With a U, an order of the f orbitals can distort a crystal far more than it really does."], "caution": "The crystal's structure or ground state is in some doubt; see the notes after the results.", "values": {"sites": {"Np1": {"isomer_shift_mm_per_s": -35, "quadrupole_coupling_mm_per_s": null}, "Np2": {"isomer_shift_mm_per_s": -60, "quadrupole_coupling_mm_per_s": null}}, "mean_isomer_shift_mm_per_s": -52}, "structure": {"cell": {"a": 8.629, "b": 12.259, "c": 7.494, "beta": 125.11}, "sites": [["K", "2a", 0, 0, 0], ["K", "2b", 0, 0.5, 0], ["K", "4f", 0.25, 0.25, 0.5], ["La", "2c", 0, 0, 0.5], ["Np", "2d", 0, 0.5, 0.5], ["Np", "4e", 0.25, 0.25, 0], ["O", "4g", 0, 0.2354, 0], ["O", "4i", 0.2592, 0, 0.469], ["O", "8j", 0.1159, 0.3696, 0.7606], ["O", "8j", 0.15, 0.136, 0.7708]], "relaxed_in": "r²SCAN+U (U = 1 eV on Np)", "starting_structure": "a calculated one from the Alexandria database"}, "ground_state": {"method": "r²SCAN+U", "program": "dft", "energy_above_hull_meV_per_atom": 12, "magnetic_order": "antiferromagnetic"}, "notes_on_the_results": {"notes": ["At Np1 the calculation gives a quadrupole coupling eQVzz of +36.25 mm/s, from Vzz = +18.5 towards a neighbouring O and η = 0.07, with Vzz in 10²¹ V/m².", "At Np2 the calculation gives a quadrupole coupling eQVzz of +30.06 mm/s, from Vzz = +15.4 towards a neighbouring O and η = 0.27, with Vzz in 10²¹ V/m².", "No quadrupole coupling is given as a value, since the f shell may be partly filled, and this calculation can't be relied on for which of its orbitals are filled.", "No hyperfine field is given, since at Np it usually comes mostly from the 5f electrons' orbital moment, which needs spin–orbit coupling.", "The remaining notes are on the crystal's structure and ground state.", "The crystal's relaxation began in space group Im-3m with 20 atoms in the primitive cell, and didn't keep that symmetry.", "The electrons with a U may settle in several states, and this is the lowest that a search found in this cell.", "The ground state's band edges weren't searched for again with spin–orbit coupling, so its gap with that may be too wide."]}, "run_times": {"this_property": ["r²SCAN single point, 2 runs (40 atoms, spin-polarised): 50 s (16 k-points) and 1.9 min (54 k-points) on 16 vCPUs (Intel Xeon).", "r²SCAN single point with electric field gradients (40 atoms, 54 k-points, spin-polarised, 800 eV cutoff): 2.4 min on 16 vCPUs (AMD EPYC).", "Together these used 81 vCPU-minutes."]}}